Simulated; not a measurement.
{"formula": "Sr2LaCu2GaO7", "space_group": "Ima2", "property": "infrared spectrum", "method": {"name": "r²SCAN, from the harmonic vibrations at Γ and the Born charges, with those charges from Berry phases, and with the electronic permittivity in HSE06", "program": "dft", "known_error": "In our tests of r²SCAN on 200 measured infrared and Raman lines of 41 crystals, half of the frequencies were within 1.6% and nine in ten within 7%, soft ones worst, but no intensity was compared with a measurement; none of those tests was on a magnet."}, "notes": ["In our tests HSE06's electronic permittivity was 5% below the measured one in MnO, and 7 to 25% below PBEsol+U's in four oxides.", "By symmetry, the optical modes are 18A2, seen in Raman spectra alone; and 19A1 + 18B1 + 20B2, seen in both Raman and infrared spectra.", "Only a few kinds of bond are examined in naming a mode's motion, so it may also stretch others.", "The lines are at their harmonic, transverse frequencies. Stability away from Γ wasn't calculated. Intensities are areas, averaged over directions and for a mole of the formula as it's written. A relative one has the largest as 100, and is null where symmetry forbids the line. Brackets give the direction of the field that is absorbed. Only the main shares of the kinetic energy are given.", "The remaining notes are on the crystal's structure and ground state.", "r²SCAN can choose the wrong magnetic order, or give one to a crystal that really has none."], "caution": "Some of these results are doubtful; see the notes after them.", "values": {"infrared_active_lines": 57, "strongest_line_cm-1": 327, "its_intensity_km_per_mol": 1082, "total_intensity_km_per_mol": 8370, "highest_polar_longitudinal_frequency_cm-1": 720, "lines": [{"frequency_cm-1": 76, "symmetry": "B1 (∥ a)", "relative_intensity": 0, "raman_active": true, "kinetic_energy": "Sr 80%"}, {"frequency_cm-1": 80, "symmetry": "B2 (∥ b)", "relative_intensity": 0, "raman_active": true, "kinetic_energy": "La 43%, Sr 25%, Ga 16%"}, {"frequency_cm-1": 81, "symmetry": "A1 (∥ c)", "relative_intensity": 1, "raman_active": true, "kinetic_energy": "La 36%, Ga 28%, O 19%"}, {"frequency_cm-1": 83, "symmetry": "A2", "relative_intensity": null, "raman_active": true, "kinetic_energy": "Sr 72%, Cu 16%"}, {"frequency_cm-1": 106, "symmetry": "A1 (∥ c)", "relative_intensity": 9, "raman_active": true, "kinetic_energy": "Sr 56%, Ga 20%"}, {"frequency_cm-1": 110, "symmetry": "B2 (∥ b)", "relative_intensity": 0, "raman_active": true, "kinetic_energy": "La 52%, Sr 38%"}, {"frequency_cm-1": 122, "symmetry": "A2", "relative_intensity": null, "raman_active": true, "kinetic_energy": "Sr 90%"}, {"frequency_cm-1": 123, "symmetry": "B1 (∥ a)", "relative_intensity": 0, "raman_active": true, "kinetic_energy": "Cu 37%, Sr 30%"}, {"frequency_cm-1": 124, "symmetry": "B2 (∥ b)", "relative_intensity": 0, "raman_active": true, "kinetic_energy": "Sr 90%"}, {"frequency_cm-1": 125, "symmetry": "A2", "relative_intensity": null, "raman_active": true, "kinetic_energy": "Sr 72%, O 15%"}, {"frequency_cm-1": 125, "symmetry": "A1 (∥ c)", "relative_intensity": 4, "raman_active": true, "kinetic_energy": "Sr 63%, Ga 19%"}, {"frequency_cm-1": 138, "symmetry": "A1 (∥ c)", "relative_intensity": 0, "raman_active": true, "kinetic_energy": "Cu 94%"}, {"frequency_cm-1": 144, "symmetry": "B1 (∥ a)", "relative_intensity": 0, "raman_active": true, "kinetic_energy": "Sr 66%, Cu 18%"}, {"frequency_cm-1": 145, "symmetry": "B2 (∥ b)", "relative_intensity": 3, "raman_active": true, "kinetic_energy": "La 30%, Sr 28%, Ga 26%"}, {"frequency_cm-1": 147, "symmetry": "B1 (∥ a)", "relative_intensity": 0, "raman_active": true, "kinetic_energy": "Cu 44%, Sr 35%, O 18%"}, {"frequency_cm-1": 147, "symmetry": "A2", "relative_intensity": null, "raman_active": true, "kinetic_energy": "Cu 47%, Sr 24%"}, {"frequency_cm-1": 149, "symmetry": "A2", "relative_intensity": null, "raman_active": true, "kinetic_energy": "La 51%, Cu 25%"}, {"frequency_cm-1": 149, "symmetry": "B1 (∥ a)", "relative_intensity": 0, "raman_active": true, "kinetic_energy": "La 84%"}, {"frequency_cm-1": 151, "symmetry": "A2", "relative_intensity": null, "raman_active": true, "kinetic_energy": "Cu 29%, O 27%, La 24%"}, {"frequency_cm-1": 156, "symmetry": "A1 (∥ c)", "relative_intensity": 11, "raman_active": true, "kinetic_energy": "O 59%, Cu 20%, La 16%"}, {"frequency_cm-1": 156, "symmetry": "B2 (∥ b)", "relative_intensity": 10, "raman_active": true, "kinetic_energy": "Cu 48%, La 29%"}, {"frequency_cm-1": 160, "symmetry": "B2 (∥ b)", "relative_intensity": 0, "raman_active": true, "kinetic_energy": "Cu 60%, Sr 18%"}, {"frequency_cm-1": 162, "symmetry": "A2", "relative_intensity": null, "raman_active": true, "kinetic_energy": "Cu 51%, Ga 21%, O 19%"}, {"frequency_cm-1": 167, "symmetry": "A1 (∥ c)", "relative_intensity": 2, "raman_active": true, "kinetic_energy": "Sr 62%, O 22%, Ga 16%"}, {"frequency_cm-1": 174, "symmetry": "B1 (∥ a)", "relative_intensity": 21, "raman_active": true, "kinetic_energy": "O 46%, La 21%"}, {"frequency_cm-1": 174, "symmetry": "A1 (∥ c)", "relative_intensity": 11, "raman_active": true, "kinetic_energy": "O 52%, Cu 27%, La 16%"}, {"frequency_cm-1": 175, "symmetry": "B2 (∥ b)", "relative_intensity": 11, "raman_active": true, "kinetic_energy": "Cu 29%, Sr 23%, O 21%"}, {"frequency_cm-1": 188, "symmetry": "B2 (∥ b)", "relative_intensity": 5, "raman_active": true, "kinetic_energy": "O 42%, Sr 34%, Ga 19%"}, {"frequency_cm-1": 195, "symmetry": "B1 (∥ a)", "relative_intensity": 1, "raman_active": true, "kinetic_energy": "O 57%, Cu 19%, La 18%"}, {"frequency_cm-1": 205, "symmetry": "A1 (∥ c)", "relative_intensity": 0, "raman_active": true, "kinetic_energy": "Sr 61%, Ga 20%, O 18%"}, {"frequency_cm-1": 207, "symmetry": "A2", "relative_intensity": null, "raman_active": true, "kinetic_energy": "O 99%"}, {"frequency_cm-1": 213, "symmetry": "B1 (∥ a)", "relative_intensity": 0, "raman_active": true, "kinetic_energy": "O 96%"}, {"frequency_cm-1": 221, "symmetry": "B1 (∥ a)", "relative_intensity": 29, "raman_active": true, "kinetic_energy": "Sr 34%, O 25%, Ga 17%"}, {"frequency_cm-1": 228, "symmetry": "A2", "relative_intensity": null, "raman_active": true, "kinetic_energy": "O 83%"}, {"frequency_cm-1": 235, "symmetry": "A1 (∥ c)", "relative_intensity": 28, "raman_active": true, "kinetic_energy": "O 72%, Ga 25%"}, {"frequency_cm-1": 242, "symmetry": "B2 (∥ b)", "relative_intensity": 0, "raman_active": true, "kinetic_energy": "O 91%"}, {"frequency_cm-1": 244, "symmetry": "B1 (∥ a)", "relative_intensity": 0, "raman_active": true, "kinetic_energy": "O 94%"}, {"frequency_cm-1": 254, "symmetry": "A1 (∥ c)", "relative_intensity": 0, "raman_active": true, "kinetic_energy": "O 93%"}, {"frequency_cm-1": 260, "symmetry": "B2 (∥ b)", "relative_intensity": 30, "raman_active": true, "kinetic_energy": "O 79%, Ga 18%"}, {"frequency_cm-1": 266, "symmetry": "A2", "relative_intensity": null, "raman_active": true, "kinetic_energy": "O 67%, Ga 29%"}, {"frequency_cm-1": 278, "symmetry": "B1 (∥ a)", "relative_intensity": 2, "raman_active": true, "kinetic_energy": "O 76%, Cu 22%"}, {"frequency_cm-1": 279, "symmetry": "A2", "relative_intensity": null, "raman_active": true, "kinetic_energy": "O 79%, Cu 20%"}, {"frequency_cm-1": 281, "symmetry": "A1 (∥ c)", "relative_intensity": 0, "raman_active": true, "kinetic_energy": "Cu 91%"}, {"frequency_cm-1": 282, "symmetry": "B2 (∥ b)", "relative_intensity": 1, "raman_active": true, "kinetic_energy": "Cu 93%"}, {"frequency_cm-1": 292, "symmetry": "B2 (∥ b)", "relative_intensity": 2, "raman_active": true, "kinetic_energy": "O 97%"}, {"frequency_cm-1": 296, "symmetry": "A2", "relative_intensity": null, "raman_active": true, "kinetic_energy": "Cu 69%, O 18%"}, {"frequency_cm-1": 298, "symmetry": "B1 (∥ a)", "relative_intensity": 0, "raman_active": true, "kinetic_energy": "Cu 67%, O 21%"}, {"frequency_cm-1": 313, "symmetry": "A1 (∥ c)", "relative_intensity": 0, "raman_active": true, "kinetic_energy": "O 69%, Ga 23%"}, {"frequency_cm-1": 326, "symmetry": "B2 (∥ b)", "relative_intensity": 3, "raman_active": true, "kinetic_energy": "O 63%, Ga 30%"}, {"frequency_cm-1": 327, "symmetry": "B1 (∥ a)", "relative_intensity": 100, "raman_active": true, "kinetic_energy": "O 73%"}, {"frequency_cm-1": 327, "symmetry": "A1 (∥ c)", "relative_intensity": 73, "raman_active": true, "kinetic_energy": "O 85%"}, {"frequency_cm-1": 340, "symmetry": "B2 (∥ b)", "relative_intensity": 89, "raman_active": true, "kinetic_energy": "O 83%, Cu 16%"}, {"frequency_cm-1": 352, "symmetry": "B1 (∥ a)", "relative_intensity": 1, "raman_active": true, "kinetic_energy": "O 88%"}, {"frequency_cm-1": 361, "symmetry": "A2", "relative_intensity": null, "raman_active": true, "kinetic_energy": "O 86%"}, {"frequency_cm-1": 381, "symmetry": "A1 (∥ c)", "relative_intensity": 18, "raman_active": true, "kinetic_energy": "O 83%, Ga 17%"}, {"frequency_cm-1": 385, "symmetry": "B1 (∥ a)", "relative_intensity": 0, "raman_active": true, "kinetic_energy": "O 100%", "motion": "stretches Cu–O"}, {"frequency_cm-1": 386, "symmetry": "A1 (∥ c)", "relative_intensity": 0, "raman_active": true, "kinetic_energy": "O 100%", "motion": "stretches Cu–O"}, {"frequency_cm-1": 394, "symmetry": "A2", "relative_intensity": null, "raman_active": true, "kinetic_energy": "O 97%"}, {"frequency_cm-1": 412, "symmetry": "B2 (∥ b)", "relative_intensity": 10, "raman_active": true, "kinetic_energy": "O 97%"}, {"frequency_cm-1": 425, "symmetry": "A1 (∥ c)", "relative_intensity": 0, "raman_active": true, "kinetic_energy": "O 95%"}, {"frequency_cm-1": 442, "symmetry": "B2 (∥ b)", "relative_intensity": 7, "raman_active": true, "kinetic_energy": "O 83%, Ga 17%"}, {"frequency_cm-1": 458, "symmetry": "B1 (∥ a)", "relative_intensity": 2, "raman_active": true, "kinetic_energy": "O 94%"}, {"frequency_cm-1": 502, "symmetry": "A2", "relative_intensity": null, "raman_active": true, "kinetic_energy": "O 99%"}, {"frequency_cm-1": 531, "symmetry": "B2 (∥ b)", "relative_intensity": 75, "raman_active": true, "kinetic_energy": "O 94%", "motion": "stretches Cu–O"}, {"frequency_cm-1": 533, "symmetry": "B1 (∥ a)", "relative_intensity": 0, "raman_active": true, "kinetic_energy": "O 88%", "motion": "stretches Cu–O"}, {"frequency_cm-1": 534, "symmetry": "A1 (∥ c)", "relative_intensity": 86, "raman_active": true, "kinetic_energy": "O 88%", "motion": "stretches Cu–O"}, {"frequency_cm-1": 538, "symmetry": "A2", "relative_intensity": null, "raman_active": true, "kinetic_energy": "O 92%", "motion": "stretches Cu–O"}, {"frequency_cm-1": 553, "symmetry": "B2 (∥ b)", "relative_intensity": 14, "raman_active": true, "kinetic_energy": "O 92%", "motion": "stretches Cu–O"}, {"frequency_cm-1": 565, "symmetry": "A2", "relative_intensity": null, "raman_active": true, "kinetic_energy": "O 96%", "motion": "stretches Cu–O"}, {"frequency_cm-1": 582, "symmetry": "B2 (∥ b)", "relative_intensity": 20, "raman_active": true, "kinetic_energy": "O 96%", "motion": "stretches Cu–O"}, {"frequency_cm-1": 594, "symmetry": "A1 (∥ c)", "relative_intensity": 20, "raman_active": true, "kinetic_energy": "O 93%", "motion": "stretches Ga–O"}, {"frequency_cm-1": 637, "symmetry": "A2", "relative_intensity": null, "raman_active": true, "kinetic_energy": "O 82%, Ga 18%", "motion": "stretches Ga–O"}, {"frequency_cm-1": 656, "symmetry": "A1 (∥ c)", "relative_intensity": 2, "raman_active": true, "kinetic_energy": "O 96%", "motion": "stretches Ga–O and Cu–O"}, {"frequency_cm-1": 662, "symmetry": "B1 (∥ a)", "relative_intensity": 68, "raman_active": true, "kinetic_energy": "O 79%, Ga 21%", "motion": "stretches Ga–O"}, {"frequency_cm-1": 684, "symmetry": "B2 (∥ b)", "relative_intensity": 0, "raman_active": true, "kinetic_energy": "O 99%", "motion": "stretches Ga–O"}]}, "structure": {"cell": {"a": 23.091, "b": 5.568, "c": 5.45}, "sites": [["Sr", "8c", 0.1532, 0.0179, 0], ["La", "4a", 0, 0, 0.0038], ["Cu", "8c", 0.078, 0.5012, 0.0041], ["Ga", "4b", 0.25, 0.5707, 0.9656], ["O", "4b", 0.25, 0.6263, 0.6219], ["O", "8c", 0.0679, 0.2481, 0.2528], ["O", "8c", 0.071, 0.7502, 0.7547], ["O", "8c", 0.1777, 0.0481, 0.5291]], "relaxed_in": "r²SCAN", "starting_structure": "a calculated one from the Materials Project"}, "ground_state": {"method": "r²SCAN", "program": "dft", "energy_above_hull_meV_per_atom": 0, "magnetic_order": "antiferromagnetic"}, "notes_on_the_results": {"notes": ["The second strongest line, at 340 cm⁻¹, is 89% as strong as the strongest, so a small error could make them change places.", "The Born charges, as means over directions and each element's atoms, are 2.55 for Sr, 3.86 for La, 2.02 for Cu, 2.74 for Ga and −2.25 for O. A line's dipole needn't follow from the mean Born charges, since their principal values run from 1.12 to 2.58 for Cu, from 2.27 to 3.30 for Ga and from −3.15 to −1.59 for O.", "The remaining notes are on the crystal's structure and ground state.", "Without a U, the gap in r²SCAN of a compound with moments on an open d shell can be several times too narrow."]}, "run_times": {"this_property": ["r²SCAN finite-difference Γ-point phonons with their ground state (26 atoms, 64 k-points, spin-polarised): 27 min on 16 vCPUs (AMD EPYC).", "r²SCAN single point with Berry-phase polarisation, 42 runs (26 atoms, 7×7×7 k-mesh, spin-polarised): 1.7 to 5.6 min each on 16 vCPUs, summing to 2.0 h.", "HSE06 single point (26 atoms, 25 k-points, spin-polarised): 1.7 min on 16 vCPUs (AMD EPYC).", "HSE06 DFPT permittivity and Born charges with their ground state (26 atoms, 25 k-points, further k-points of its own for the field's response, spin-polarised): 14 min on 32 vCPUs (AMD EPYC).", "Together these used 48 vCPU-hours."]}}